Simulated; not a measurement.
{"formula": "Ti3Rh2Pd2", "space_group": "C2/m", "property": "relaxed structure and formation energy", "method": {"name": "r²SCAN", "program": "dft", "known_error": "On alloys and other crystals with few anions or none in our tests, it missed measured formation enthalpies by 0.05 eV per atom and volumes by 1.5% on average. Its competing phases and elements may have used any of our builds. Put on one zero, their energies agreed within 0.13 meV per atom in nine of ten, but about one magnetic run in fifty ended in another state."}, "notes": ["A learned potential took the relaxation's first steps, and DFT finished it. No distortion of lower symmetry was looked for, except any that an order of spins or orbitals brings, so the crystal may be unstable against one.", "The hull is built from a list of measured and predicted phases of these elements, in the same method. Most of those were relaxed by a learned potential and then loosely by DFT, which in a few left the potential's cell as it was.", "In our tests the cohesive energies of 22 transition metals missed by 0.4 eV per atom on average, and a compound carries its elements' errors in proportion.", "The states at the Fermi level are averaged over about 0.1 eV.", "A label such as Ti1 counts that element's sites, in the structure's order.", "The formation energy is relative to ω-Ti (lower in r²SCAN than its usual form), fcc Rh and fcc Pd (ferromagnetic in r²SCAN, unlike the real metal; the moments lower that metal by about 10 meV per Pd atom).", "Our list of phases has no other structure of this formula, so none was compared."], "values": {"formation_energy_eV_per_atom": -0.69, "energy_above_hull_meV_per_atom": 54, "cohesive_energy_eV_per_atom": 5.42, "band_gap_eV": 0.0, "states_at_fermi_level_per_eV_per_atom": 0.79, "unenhanced_sommerfeld_coefficient_mJ_per_K2_per_mol_of_atoms": 1.86, "density_g_per_cm3": 8.9, "volume_Å3_per_atom": 14.99, "magnetic_order": "none", "dimensions_of_bonding": 3, "is_polar": false, "nearest_neighbours_Å": {"Ti–Rh": 2.56, "Ti–Pd": 2.59}, "neighbours": {"Ti1": "6 Rh (4 at 2.56 and 2 at 2.88 Å), 2 Pd at 2.70 Å and 4 Ti at 3.00 Å", "Ti2": "5 Pd (1 at 2.59, 2 at 2.76 and 2 at 2.81 Å), 4 Rh (1 at 2.63, 2 at 2.65 and 1 at 2.95 Å) and 3 Ti (1 at 2.86 and 2 at 3.00 Å)", "Rh": "7 Ti at 2.56 to 2.95 Å, 2 Rh at 2.86 Å and 3 Pd (2 at 2.90 and 1 at 2.98 Å)", "Pd": "6 Ti at 2.59 to 2.81 Å, 3 Pd (1 at 2.70 and 2 at 2.79 Å) and 3 Rh (2 at 2.90 and 1 at 2.98 Å) [cuboctahedron]"}, "lowest_mixture_of_other_formulas": [{"formula": "TiRh", "space_group": "Cmcm", "share_of_atoms": 0.571, "formation_energy_eV_per_atom": -0.814, "structure_is_by_analogy": true}, {"formula": "TiPd2", "space_group": "Immm", "share_of_atoms": 0.429, "formation_energy_eV_per_atom": -0.649, "structure_is_from": "the Materials Project"}], "energy_above_that_mixture_meV_per_atom": 54}, "structure": {"cell": {"a": 8.383, "b": 3.934, "c": 6.578, "beta": 104.74}, "sites": [["Ti", "2a", 0, 0, 0], ["Ti", "4i", 0.399, 0, 0.2889], ["Rh", "4i", 0.3051, 0, 0.8758], ["Pd", "4i", 0.1328, 0, 0.4192]], "relaxed_in": "r²SCAN", "before_relaxation": {"source": "a calculated one from the Alexandria database", "space_group": "C2/m", "cell": {"a": 8.424, "b": 3.973, "c": 6.597, "beta": 104.55}, "sites": [["Ti", "2a", 0, 0, 0], ["Ti", "4i", 0.4007, 0, 0.289], ["Rh", "4i", 0.3041, 0, 0.8744], ["Pd", "4i", 0.1332, 0, 0.4195]]}}, "notes_on_the_results": {"notes": ["No lower state came from starting with parallel or opposed spins. The first, coarse run had moments, which died in the relaxation."]}, "run_times": {"relaxation_and_ground_state": ["The learned potential PET-MAD, first guess at the structure, which DFT may not use (7 atoms): 17 s on 4 vCPUs (AMD EPYC).", "r²SCAN single point, 16 runs (7 atoms): from 9 s (300 k-points, light settings) to 30 s (300 k-points, spin-polarised, light settings) on 4 vCPUs (AMD EPYC), summing to 5.7 min.", "r²SCAN single point, 5 runs: from 8 s (7 atoms, 972 k-points) to 22 s (14 atoms, 192 k-points, spin-polarised, light settings) on 16 vCPUs (AMD EPYC), summing to 79 s.", "r²SCAN relaxation, 2 runs (7 atoms, 405 k-points, spin-polarised, 7 steps): 27 to 28 s each on 16 vCPUs (AMD EPYC).", "r²SCAN single point with band energies (7 atoms, 400 k-points, bands at 514 k-points): 14 s on 16 vCPUs (AMD EPYC).", "Together these used 63 vCPU-minutes."]}}